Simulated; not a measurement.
{"formula": "WO2(SeO3)", "space_group": "Cc", "property": "Seebeck coefficient against doping and temperature", "of": {"carriers": "electrons"}, "method": {"name": "Boltzmann equation at a constant relaxation time, on r²SCAN's bands with spin–orbit coupling", "program": "The DFT code and BoltzTraP2 26.3.1", "known_error": "In our only tests with gaps over 1 eV in r²SCAN, on three oxides and TiCoSb, whose gaps reach 2.2 eV, it fell short of all 14 measured coefficients, typically by a third."}, "notes": ["BoltzTraP2 interpolated the bands from 364 k-points that symmetry leaves distinct, and misses further points near the edges by about 1 meV.", "Each mass is that of one parabolic band with as many electrons and the same conductivity or Seebeck coefficient.", "While one sign of carrier conducts, the coefficient depends on how the relaxation time changes with energy, and not on its length. The second set of values has scattering in proportion to the density of states, which in doped crystals missed measurements by more, nearly always falling short, and sometimes had the wrong sign.", "Doping only moves the Fermi level in the static crystal's bands, which is crude at 10²¹ per cm³. Phonon drag and polarons are left out, and whether the crystal can be so doped or so heated isn't calculated.", "The remaining notes are on the crystal's structure and ground state.", "The gap in r²SCAN is typically 20 to 30% too narrow, by our tests."], "caution": "Some of these results are doubtful; see the notes after them.", "values": {"net_doping_per_cm3": [1e+18, 1e+19, 1e+20, 1e+21], "seebeck_coefficient_microvolt_per_K": {"300 K": [-760, -561, -364, -165], "600 K": [-801, -602, -403, -200], "900 K": [-817, -618, -419, -216]}, "seebeck_coefficient_with_scattering_by_density_of_states_microvolt_per_K": {"300 K": [-737, -540, -350, -192], "600 K": [-832, -634, -436, -238], "900 K": [-850, -652, -453, -250]}, "seebeck_coefficient_by_axis_microvolt_per_K": {"best conducting": {"300 K": [-767, -569, -371, -169], "600 K": [-803, -604, -406, -202], "900 K": [-817, -619, -420, -216]}, "second": {"300 K": [-699, -501, -305, -123], "600 K": [-776, -578, -380, -188], "900 K": [-814, -616, -418, -221]}, "third": {"300 K": [-672, -474, -278, -94], "600 K": [-734, -535, -337, -140], "900 K": [-765, -567, -368, -170]}}, "conductivity_over_relaxation_time_1e18_per_ohm_m_s": {"300 K": [0.0096, 0.096, 0.96, 9.6], "600 K": [0.0097, 0.097, 0.97, 9.7], "900 K": [0.0097, 0.097, 0.97, 9.7]}, "conductivity_over_relaxation_time_by_axis_1e18_per_ohm_m_s": {"best conducting": {"300 K": [0.026, 0.26, 2.6, 27], "600 K": [0.027, 0.27, 2.7, 27], "900 K": [0.027, 0.27, 2.7, 27]}, "second": {"300 K": [0.0027, 0.027, 0.26, 1.9], "600 K": [0.0019, 0.019, 0.19, 1.7], "900 K": [0.0018, 0.018, 0.18, 1.7]}, "third": {"300 K": [0.00039, 0.0039, 0.036, 0.24], "600 K": [0.00021, 0.0021, 0.021, 0.17], "900 K": [0.00016, 0.0016, 0.016, 0.14]}}, "fermi_level_above_the_conduction_band_bottom_eV": {"300 K": [-0.16, -0.1, -0.04, 0.04], "600 K": [-0.37, -0.25, -0.13, 0.01], "900 K": [-0.58, -0.41, -0.23, -0.03]}, "conductivity_mass_in_electron_masses": {"300 K": [2.9, 2.9, 2.9, 2.9], "600 K": [2.9, 2.9, 2.9, 2.9], "900 K": [2.9, 2.9, 2.9, 2.9]}, "seebeck_mass_in_electron_masses": {"300 K": [7.9, 7.9, 7.8, 7.0], "600 K": [5.4, 5.4, 5.3, 4.8], "900 K": [4.1, 4.1, 4.0, 3.7]}, "highest_power_factor_over_relaxation_time_1e10_W_per_m_K2_s": {"300 K": 26, "600 K": 39, "900 K": 45}, "doping_at_that_power_factor_per_cm3": {"300 K": 9e+20, "600 K": 1e+21, "900 K": 1e+21}, "seebeck_coefficient_at_that_power_factor_microvolt_per_K": {"300 K": -175, "600 K": -200, "900 K": -216}, "gap_of_these_bands_eV": 2.75}, "structure": {"cell": {"a": 8.623, "b": 6.612, "c": 7.29, "beta": 110}, "sites": [["W", "4a", 0, 0.0064, 0], ["Se", "4a", 0.0294, 0.4428, 0.2886], ["O", "4a", 0.0097, 0.2861, 0.087], ["O", "4a", 0.2076, 0.0254, 0.577], ["O", "4a", 0.229, 0.4341, 0.4119], ["O", "4a", 0.4479, 0.2241, 0.9196], ["O", "4a", 0.4664, 0.4268, 0.2411]], "relaxed_in": "r²SCAN", "starting_structure": "a calculated one from the Alexandria database"}, "ground_state": {"method": "r²SCAN", "program": "dft", "energy_above_hull_meV_per_atom": 45, "magnetic_order": "none"}, "notes_on_the_results": {"notes": ["The bands have a gap of 2.75 eV, against a gap of 2.78 eV without spin–orbit coupling.", "Within 0.3 eV of their bottom, the conduction bands have minima at the zone-boundary point k = (1, 0, 0) (one valley) and at the zone-boundary point k = (0.5, 0.5, 0) (one valley, in one spin–orbit branch, 0.03 eV higher). Here k is in the reciprocal axes of the conventional cell. Valleys with a barrier of under 15 meV between them count as one. Where the coupling parts the spins, a valley that is named for a point may lie beside it.", "The values without an axis are for grains of all orientations side by side. In so low a symmetry the axes are the conductivity's principal ones, which are found anew at each doping and temperature. It can conduct under 5% as well along the third as it does at best, so the coefficient there is of little use.", "The highest power factor is sought among the dopings of 10¹⁷ to 10²¹ per cm³ that give the coefficient the carriers' own sign, and leave the Fermi level within 0.5 eV of the gap. At 600 and 900 K it is still rising at one of those limits."]}, "run_times": {"this_property": ["r²SCAN+SOC single point with band energies, 3 runs (14 atoms, 48 k-points): from 33 s (bands at 56 k-points) to 2.6 min (bands at 288 k-points) on 16 vCPUs (Intel Xeon), summing to 3.8 min.", "BoltzTraP2, band interpolation and Boltzmann transport (14 atoms, 20 bands, 364 irreducible k-points): 6 s on 4 vCPUs (AMD EPYC).", "BoltzTraP2, band interpolation and search for valleys (14 atoms, 20 bands, 364 irreducible k-points): 3 s on 4 vCPUs (AMD EPYC).", "Together these used 62 vCPU-minutes."]}}